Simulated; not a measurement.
{"formula": "NaBC6H3F5", "space_group": "P2_1", "property": "Bader charges", "method": {"name": "r²SCAN+rVV10, with Bader's analysis of the density", "program": "our DFT code", "known_error": "In our tests on over 100 crystals, our DFT code's and VASP's mean charges of an element differed by 0.01 e in the median, and by about 0.3 e at most, in perchlorates, where our DFT code's match a calculation with all the electrons."}, "notes": ["Sites are numbered by element in the order of the structure's list, and are given only where an element's atoms differ by 0.05 e or more.", "A Bader charge is not an oxidation state: in a salt it's usually smaller, and in an alloy it also counts how the atoms share the space.", "Our own script averages the atoms' charges, and gives any maximum of the density on a bond between two like atoms of a non-metal or metalloid to those atoms.", "The remaining notes are on the crystal's structure and ground state.", "The gap in r²SCAN+rVV10 is typically 20 to 30% too narrow, by our tests."], "structure": {"cell": {"a": 4.5, "b": 6.14, "c": 12.531, "beta": 89.49}, "sites": [["Na", "2a", 0.2062, 0, 0.4115], ["B", "2a", 0.2924, 0.2337, 0.5954], ["C", "2a", 0.2518, 0.8872, 0.7214], ["C", "2a", 0.3204, 0.5354, 0.1425], ["C", "2a", 0.3299, 0.7601, 0.8084], ["C", "2a", 0.3765, 0.088, 0.6976], ["C", "2a", 0.4109, 0.6548, 0.23], ["C", "2a", 0.451, 0.3344, 0.1234], ["H", "2a", 0.0505, 0.1804, 0.5605], ["H", "2a", 0.2872, 0.4265, 0.6193], ["H", "2a", 0.4818, 0.212, 0.5246], ["F", "2a", 0.0331, 0.8066, 0.6577], ["F", "2a", 0.1119, 0.6101, 0.0774], ["F", "2a", 0.1947, 0.5712, 0.8284], ["F", "2a", 0.2746, 0.8501, 0.2444], ["F", "2a", 0.3685, 0.2152, 0.0404]], "relaxed_in": "r²SCAN+rVV10", "starting_structure": "a measured one from the Crystallography Open Database"}, "values": {"mean_charges_e": {"Na": 0.89, "B": 1.86, "C": 0.43, "H": -0.65, "F": -0.68}, "charges_of_unlike_sites_e": {"C1": 0.46, "C2": 0.65, "C3": 0.63, "C4": -0.31, "C5": 0.5, "C6": 0.65}, "mean_basin_volumes_Å3": {"Na": 9.0, "B": 3.3, "C": 8.8, "H": 10.4, "F": 15.0}}, "ground_state": {"method": "r²SCAN+rVV10", "program": "our DFT code", "energy_above_hull_meV_per_atom": 727, "magnetic_order": "none"}, "notes_on_the_results": {"notes": ["The remaining notes are on the crystal's structure and ground state.", "Its volume ends 8% smaller than in the measured structure from which it began. The calculation leaves out thermal and zero-point expansion."]}, "run_times": {"this_property": ["Our DFT code, r²SCAN+rVV10 single point with Bader charges (32 atoms, 112 k-points): 31 s on 16 vCPUs (AMD EPYC)."]}}